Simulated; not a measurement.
{"property": "capture of carriers at a defect's level", "host": "Hf₀.₅Zr₀.₅O₂ in hafnia's polar orthorhombic form, with Hf and Zr in alternate (001) planes", "formula": "HfZrO4", "space_group": "Pc", "defect": "Au on a site of Hf", "symbol": "Au_Hf", "level": "(0/-1)", "series": ["Capture at the levels of Au_Hf in Hf₀.₅Zr₀.₅O₂ in hafnia's polar orthorhombic form, with Hf and Zr in alternate (001) planes", "Capture at the (0/-1) level of Au_Hf in Hf₀.₅Zr₀.₅O₂ in hafnia's polar orthorhombic form, with Hf and Zr in alternate (001) planes, alone and with a neighbouring defect", "Capture at the (0/-1) level of defects on a site of Hf in Hf₀.₅Zr₀.₅O₂ in hafnia's polar orthorhombic form, with Hf and Zr in alternate (001) planes", "Capture at the (0/-1) level of Au on a cation's site, in several hosts"], "method": "Every value is calculated by DFT, and not measured, in our plane-wave PAW DFT code. Each is under its method's name: the screened hybrid HSE06; DD-r²SCAN, which is r²SCAN with a share of 1/ε∞ = 0.205 of unscreened exact exchange; the middle-range hybrid HISS; or plain r²SCAN, whose gap is too narrow. The cell has 144 sites, on r²SCAN's lattice, with one mean-value k-point and smooth cutoffs centred on 510 eV (HSE06 and HISS) and 540 eV (DD-r²SCAN and r²SCAN). Each charge's start came from a search of many sites, shapes and spins in r²SCAN and HSE06. HSE06 relaxed those starts. To find two states that a downhill path joins, one charge's structure is then given the other charge and relaxed. Each method relaxed both states at those spins, and followed each along the line through the minima, with closed shells kept unpolarised. Lower electronic states were searched for at both minima's structures, and not at the other points. The points take a looser SCF tolerance than the default, which moved a test's energy by under 0.2 meV. Where the carrier leaves its orbital on the defect, the difference of the two curves is extended as a straight line. Levels have Kumagai and Oba's correction (Phys. Rev. B 89, 195205), and count from that method's own band edges. The ions beyond the cell are added, as a second vibration that a point charge displaces, to the relaxation energies, Huang–Rhys factors, light, barriers and cross-sections. Cross-sections follow Alkauskas, Yan and Van de Walle (Phys. Rev. B 90, 075202), on each method's anharmonic curves. All take HSE06's electron–phonon coupling with the bands within 26 meV of the edge, uncorrected for the cell's charge, and a point charge's Sommerfeld factor at HSE06's harmonic mean mass. That analysis is by our own code. There is no spin–orbit coupling, dispersion term, vibrational entropy or narrowing of the gap by vibrations.", "lab_check": {"result": "This kind missed most of the marks that were set before it was compared with measurements. Only its levels passed. The figures are HSE06's, mostly for Si, Ge and GaN, and no gate oxide or silicon nitride was checked.", "levels": "Passed in HSE06 and DD-r²SCAN, and missed in the other two. 55 of 57 were found, and missed by 0.13 eV on average (10% of the gap), and by up to 0.67. DD-r²SCAN's missed by 0.13, HISS's by 0.18 and r²SCAN's by 0.28. Differences within a host missed by 0.14 eV, which is 90% of their mean size, though those over 0.2 eV had the right sign in 93% of pairs. The only three in oxides (Ga₂O₃ and ZnO) were all about 0.4 eV too shallow (34 to 71% of their depth). HSE06's gaps of GaN and AlN are 8% too narrow, and the other hybrids' 5 to 16% too wide. Oxides' gaps may be further off.", "relaxation_energies": "Missed. 20 were too large by 0.17 eV on average (53% of the measured mean), as an offset and not a factor, and the other hybrids' were larger still. In GaN about 0.07 eV of that comes from how the measured ones are defined. Changes within a host were good to 28%, and those over 0.1 eV had the right sign in 96% of pairs. Ten phonon energies were 37% too low, largely as they leave out the ions beyond the cell.", "light": "Missed. All 16 energies were too low, by 0.45 eV on average (17%; DD-r²SCAN's missed by 12% and HISS's by 11%) and by up to 1.3 in ZnO, though changes over 0.2 eV within a host all had the right sign. Ten widths in GaN were within 11% on average, but their order was unreliable.", "cross_sections": "Missed badly. 30 of 44 got a value. The 16 that release under three times their relaxation energy were off by a median factor of 10, and by up to 10⁵. The other 14 were off by a median factor of about 6,000, and by up to 10¹⁰ or more, nearly all too low, as were all 7 at attractive centres.", "barriers": "Missed. The cross-sections' own had a value for only 11, which missed by 0.02 eV on average, or as much as their size. Of the 16 classical barriers on the curves, 8 were under 0.1 eV, and the rest were 0.12 to 2.3 eV. So a high barrier or a small cross-section here doesn't show that the real capture is slow."}, "known_error": "A random sample, of 69 levels of 25 defects, was repeated in HSE06 in a cell about twice as large, at one k-point. In gaps over 2 eV the levels moved by 0.3% of the gap on average, the relaxation energies by 1.5% of their mean and the barriers by 5% of theirs. In narrower gaps those were 1.3%, 7% and 27%, the last mostly in a few cases. Cross-sections typically moved under twofold, but at worst by over 10⁵ (in Ge). By the later, fuller set of those repeats, about one in nine distances between the minima, and one in seven Huang–Rhys factors, moved by 10% or more. Searching 26 crossings in all coordinates changed their barriers by about 20% of their mean, and lowered 5 by over 0.1 eV. In a small cell, VASP's HSE06 repeated 172 sums of the two relaxation energies to 0.3% of their mean in the wider gaps, and to 0.5% in the narrower. In one more it ended in another electronic state, and was 55% higher. A barrier that rests on an extended curve is rough. Searching 47 defects again, with three times the random moves, found a state that was over 0.1 eV lower at 5 of their 154 stable charges (3%), all in oxides.", "definitions": "Q is the mass-weighted distance along the straight line from the higher charge's minimum (x = 0) to the lower's (x = 1). A charge's relaxation energy is its energy at the other's structure above its own minimum. Its phonon energy is from the cell's curvature along Q about that minimum, and its Huang–Rhys factor counts the phonons in its relaxation. A barrier on the curves is the least classical energy at which the two states meet, with the carrier at its band's edge. Tunnelling or a crossing off the line can make a real activation energy far lower, and a repulsive centre's field adds to it. Marcus's is (released − λ)²/4λ, for the mean relaxation energy λ, where the two are within twofold. A capture is inverted if it releases more than the final charge's relaxation energy. Light's energies are vertical ones, between the level and that band's edge. They're given where they lie in the gap and both charges keep the carrier on the defect, and don't show that it glows. A width is at half height, for a Gaussian. It takes one vibration along the line for all those in the cell, and so is narrower than they would give wherever soft and stiff ones both take part. A cross-section is for direct capture by many phonons alone, into one final structure, and is the coefficient over √(3kT/m), with the density-of-states mass. It leaves out capture through excited or hydrogen-like states, other vibrations, Auger capture and light, so a real one can be far larger. The carrier is taken to be in its band, though many oxides trap holes by themselves. A host's atom between the sites, with an empty site beside it, has sometimes just swung aside by about 1 Å, with its bonds whole. A small v is a vacancy.", "notes_with_values_in_HSE06_unless_they_name_another_method": ["In this host HSE06 traps a hole with no defect, about 0.35 eV from its band's edge. So a defect binds one only by as much as its level is deeper than that."], "band_gap_eV": {"HSE06": 5.62, "DD-r²SCAN": 6.33, "HISS": 6.49, "r²SCAN": 4.47}, "level_above_valence_band_eV": {"HSE06": 1.49, "DD-r²SCAN": 1.84, "HISS": 1.93, "r²SCAN": 0.89}, "distance_between_the_minima_u½Å": {"HSE06": 3.21, "DD-r²SCAN": 3.22, "HISS": 3.08, "r²SCAN": 3.31}, "longest_move_of_an_atom_Å": {"HSE06": 0.41, "DD-r²SCAN": 0.41, "HISS": 0.4, "r²SCAN": 0.43}, "part_of_each_relaxation_energy_from_ions_beyond_the_cell_eV": 0.29, "states": [{"charge": 0, "net_spin_μB": 1, "structure_in_HSE06": "One Au lies 0.30 Å from a 7-fold site of Hf, with 6 O at 1.99 to 2.58 Å.", "relaxation_energy_eV": {"HSE06": 1.1, "DD-r²SCAN": 1.15, "HISS": 1.23, "r²SCAN": 0.91}, "phonon_energy_meV": {"HSE06": 30, "DD-r²SCAN": 31, "HISS": 33, "r²SCAN": 27}, "Huang_Rhys_factor": {"HSE06": 30.0, "DD-r²SCAN": 32.0, "HISS": 32.0, "r²SCAN": 27.0}}, {"charge": -1, "net_spin_μB": 0, "structure_in_HSE06": "One Au lies on a 7-fold site of Hf, with 5 O at 1.99 to 2.58 Å. Of the host's other atoms, these have drawn together: O–Hf from 3.44 to 2.56 Å.", "relaxation_energy_eV": {"HSE06": 1.16, "DD-r²SCAN": 1.19, "HISS": 1.26, "r²SCAN": 1.07}, "phonon_energy_meV": {"HSE06": 25, "DD-r²SCAN": 25, "HISS": 27, "r²SCAN": 24}, "Huang_Rhys_factor": {"HSE06": 39.0, "DD-r²SCAN": 39.0, "HISS": 40.0, "r²SCAN": 36.0}}], "electron_capture": {"reaction": "Au_Hf(0) + e⁻ → Au_Hf(-1)", "centre": "neutral", "energy_released_eV": {"HSE06": 4.13, "DD-r²SCAN": 4.49, "HISS": 4.56, "r²SCAN": 3.57}, "barrier_rests_on_an_extended_curve_in": "HSE06, DD-r²SCAN, HISS and r²SCAN", "barrier_on_the_curves_eV": {"DD-r²SCAN": "over 2.5", "HISS": "over 2.5"}, "Marcus's_barrier_eV": {"HSE06": 1.99, "DD-r²SCAN": 2.35, "HISS": 2.21, "r²SCAN": 1.69}, "emitted_light_eV": {"HSE06": 2.97, "DD-r²SCAN": 3.3, "HISS": 3.3, "r²SCAN": 2.51}, "its_width_at_0_K_eV": {"HSE06": 0.52, "DD-r²SCAN": 0.53, "HISS": 0.55, "r²SCAN": 0.5}, "absorbed_light_that_frees_the_carrier_eV": {"HSE06": 5.23, "DD-r²SCAN": 5.64, "HISS": 5.8}, "doubts_on_the_cross_section": "In HSE06 the capture releases over three times its relaxation energy, where one vibration gives far too little, and other routes usually take over.", "direct_multiphonon_cross_section_at_300_K_cm²": {"HSE06": "under 1e-24", "DD-r²SCAN": "under 1e-24", "HISS": "under 1e-24", "r²SCAN": "under 1e-24"}, "in_HSE06": {"coupling_eV_per_u½Å": 0.02, "coupling_taken_at": "Au_Hf(-1)", "Sommerfeld_factor_at_300_K": 1.0}}, "hole_capture": {"reaction": "Au_Hf(-1) + h⁺ → Au_Hf(0)", "centre": "attractive", "energy_released_eV": {"HSE06": 1.49, "DD-r²SCAN": 1.84, "HISS": 1.93, "r²SCAN": 0.89}, "barrier_on_the_curves_eV": {"HSE06": 0.05, "r²SCAN": 0.0}, "Marcus's_barrier_eV": {"HSE06": 0.03, "DD-r²SCAN": 0.1, "HISS": 0.09, "r²SCAN": 0.0}, "emitted_light_eV": {"HSE06": 0.39, "DD-r²SCAN": 0.69, "HISS": 0.7}, "its_width_at_0_K_eV": {"DD-r²SCAN": 0.47, "HISS": 0.5}, "absorbed_light_that_frees_the_carrier_eV": {"HSE06": 2.65, "DD-r²SCAN": 3.03, "HISS": 3.19, "r²SCAN": 1.96}, "doubts_on_the_cross_section": "With the coupling at Au_Hf(-1) instead, HSE06 gives 4.1e-15 cm². A value over 1.7e-14 cm² passes what s-wave scattering allows at 300 K, so it only shows that the capture is very fast.", "direct_multiphonon_cross_section_at_300_K_cm²": {"HSE06": 8e-14, "DD-r²SCAN": 7.7e-15, "HISS": 9.2e-15, "r²SCAN": 2.9e-13}, "its_range_among_the_hybrids_in_decades": 1.0, "in_HSE06": {"coupling_eV_per_u½Å": 0.027, "coupling_taken_at": "Au_Hf(0)", "Sommerfeld_factor_at_300_K": 9.0, "coefficient_at_300_K_cm³_per_s": 5.9e-07, "cross_section_cm²": {"150 K": 1.2e-13, "450 K": 6.7e-14}, "its_activation_energy_near_300_K_eV": -0.01}}, "agreement_between_methods": {"the_level_lies": {"in the gap's lower half": "HSE06, DD-r²SCAN, HISS and r²SCAN"}, "the_lower_barrier_on_the_curves_is": {"the hole's": "HSE06, DD-r²SCAN, HISS and r²SCAN"}, "the_electron's_capture_is": {"inverted": "HSE06, DD-r²SCAN, HISS and r²SCAN"}, "the_hole's_capture_is": {"inverted": "HSE06, DD-r²SCAN and HISS", "not inverted": "r²SCAN"}, "range_of_λ_among_the_hybrids_as_percent_of_its_mean": 10}, "atoms_in_HSE06": {"orbital_that_takes_the_carrier": "By Löwdin's projections at x = 0.5 and one k-point, which can make like atoms differ, it has 40% on O5 (mostly p), 26% on Au1 (mostly d) and 7% on O9 (mostly p), and 2% on the half of the atoms that is furthest from the defect.", "bonds_and_near_distances_that_change_most_Å_from_0_to_-1": ["O5–Hf1 3.041 → 2.562", "O5–Au1 2.196 → 2.581", "Zr2–O8 2.122 → 2.210", "Zr1–O5 2.129 → 2.045", "Zr2–O5 2.057 → 1.975", "Zr1–O7 2.250 → 2.321"], "columns": "atom | place at x = 0, in Å from the defect's middle | move to x = 1, in Å | moments at x = 0 and 1, in μB | Bader charges likewise", "nearest_atoms": ["Au1 | 0.00 0.00 0.00 | -0.02 -0.02 -0.04 | 0.34 0.00 | 1.47 1.28", "O1 | -0.98 -1.49 -0.88 | -0.03 -0.01 -0.04 | 0.02 0.00 | -1.16 -1.19", "O2 | 1.58 -0.84 -0.89 | 0.00 -0.01 -0.04 | 0.02 0.00 | -1.17 -1.20", "O3 | -1.46 1.05 0.96 | -0.03 -0.01 -0.02 | 0.02 0.00 | -1.19 -1.22", "O4 | 1.12 1.40 0.98 | -0.01 -0.04 -0.01 | 0.03 0.00 | -1.20 -1.23", "O5 | 0.41 -0.83 1.99 | -0.04 0.07 0.41 | 0.42 0.00 | -1.07 -1.32", "O6 | 1.11 1.68 -1.62 | 0.07 0.06 -0.04 | 0.04 0.00 | -1.33 -1.35", "Zr1 | 2.27 0.14 2.36 | -0.05 -0.02 0.04 | 0.00 0.00 | 2.74 2.73", "Zr2 | -0.50 -2.64 2.37 | 0.02 0.09 0.05 | 0.01 0.00 | 2.73 2.71", "O7 | 3.78 1.14 1.04 | 0.00 0.00 -0.01 | 0.00 0.00 | -1.39 -1.39", "O8 | -1.52 -3.95 1.05 | 0.00 0.02 0.00 | 0.00 0.00 | -1.38 -1.40", "O9 | 1.66 -0.84 4.18 | 0.14 0.10 0.23 | 0.05 0.00 | -1.35 -1.37", "O10 | -1.02 -1.58 4.20 | 0.00 -0.06 0.15 | 0.01 0.00 | -1.37 -1.37", "Hf1 | -0.10 0.14 4.82 | 0.04 -0.03 -0.06 | 0.00 0.00 | 2.79 2.78"]}, "curves_in_HSE06": {"columns": "x | Q in u½Å | the cell's energy in eV above its own minimum, of Au_Hf(0) | of Au_Hf(-1). Brackets mark a point that the curve leaves out, as one charge's electrons are changing their state there or before it, and a dash one that wasn't obtained.", "points": ["-1.24 | -3.99 | 2.637 | (5.661)", "-0.96 | -3.09 | 1.437 | (4.246)", "-0.67 | -2.16 | 0.636 | 2.896", "-0.37 | -1.20 | 0.178 | 1.805", "0.00 | 0.00 | 0.000 | 0.873", "0.25 | 0.80 | 0.065 | 0.466", "0.50 | 1.61 | 0.240 | 0.199", "0.75 | 2.41 | 0.498 | 0.048", "1.00 | 3.21 | 0.816 | 0.000", "1.42 | 4.57 | 1.422 | 0.139", "1.87 | 6.02 | (2.042) | 0.650", "2.23 | 7.16 | – | 1.492", "2.52 | 8.10 | – | 2.705"]}, "host_crystal": {"primitive_cell_Å": ["0.0000 5.0511 0.0000", "-0.0077 0.0000 5.0781", "5.2654 0.0000 -0.0080"], "supercell_matrix": [[-2, 1, -1], [1, -2, -1], [-1, -2, 1]], "nearest_image_Å": 12.5, "means_over_directions_in_r²SCAN": {"optical_permittivity": 4.88, "static_permittivity": 23.6, "mean_longitudinal_optical_phonon_meV": 83}, "masses_of_one_band_and_valley_in_HSE06": {"electron": {"density_of_states": 1.8, "harmonic_mean": 1.8}, "hole": {"density_of_states": 2.5, "harmonic_mean": 1.7}}}, "run_times": ["HSE06 relaxation and search for lower electronic states in our DFT code (144 atoms): 581 s on 32 vCPUs (AMD EPYC 9755).", "HSE06 relaxation and search for lower electronic states in our DFT code, 2 runs (144 atoms): 29 to 32 s each on one H100.", "HSE06 in our DFT code: both charges' relaxations, the points of both curves, and the searches for lower electronic states (144 atoms): 215 s on one H100.", "HSE06 relaxation of the perfect supercell, and band edges in the primitive cell, in our DFT code (144 atoms): 24 s on one H200.", "HSE06 electron–phonon couplings with the band edges in our DFT code (144 atoms): 140 s on one H100.", "DD-r²SCAN in our DFT code: both charges' relaxations, the points of both curves, and the searches for lower electronic states (144 atoms): 260 s on one H100.", "DD-r²SCAN relaxation of the perfect supercell, and band edges in the primitive cell, in our DFT code (144 atoms): 24 s on one H200.", "HISS in our DFT code: both charges' relaxations, the points of both curves, and the searches for lower electronic states (144 atoms): 274 s on one H100.", "HISS relaxation of the perfect supercell, and band edges in the primitive cell, in our DFT code (144 atoms): 34 s on one H200.", "r²SCAN in our DFT code: both charges' relaxations, the points of both curves, and the searches for lower electronic states (144 atoms): 878 s on 32 vCPUs (AMD EPYC 9755).", "r²SCAN relaxation of the perfect supercell, and band edges in the primitive cell, in our DFT code (144 atoms): 17 s on 32 vCPUs (AMD EPYC)."]}